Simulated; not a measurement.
{"formula": "Cr2CoIr", "space_group": "I4/mmm", "property": "plasma frequency and Fermi velocity", "method": {"name": "r²SCAN", "program": "The DFT code and BoltzTraP2 26.3.1", "known_error": "In our tests on 28 metals, its plasma frequencies missed the measured ones by 13% in the median and were mostly too high, most of all in the magnets Fe and FeSn, at 1.7 and 2.6 times the measured."}, "notes": ["BoltzTraP2 interpolated the bands from 850 irreducible k-points. The sums over the Fermi surface are at 300 K, without spin–orbit coupling, averaged over magnetic domains. The plasma frequency is Drude's, unscreened. All electrons are taken to have one mean free path λ, which isn't calculated. Correlations that make electrons heavier are left out.", "These are the figures of the magnetic order that is given, and can change much with that order.", "The remaining notes are on the crystal's structure and ground state.", "r²SCAN puts the magnetic metals Cr, Fe and Co too low in energy beside many of their compounds, so one that has been made can seem unstable, most of all where that element is among its competing phases.", "r²SCAN can give a metal moments that are too large, or that the real one lacks, and can choose the wrong order.", "r²SCAN's large moments on Cr made several metals' volumes over 5% too large in our tests."], "caution": "The crystal's structure or ground state is in some doubt; see the notes after the results.", "structure": {"cell": {"a": 3.652, "c": 7.689}, "sites": [["Cr", "4d", 0, 0.5, 0.25], ["Co", "2a", 0, 0, 0], ["Ir", "2b", 0, 0, 0.5]], "relaxed_in": "r²SCAN", "starting_structure": "a calculated one from the Alexandria database"}, "values": {"plasma_frequency_eV": 3.79, "rms_fermi_velocity_1e5_m_per_s": 2.68, "resistivity_times_mean_free_path_1e-16_ohm_m2": 10.1, "lowest_plasma_frequency_eV": 2.53, "highest_plasma_frequency_eV": 4.29, "resistivity_times_mean_free_path_along_best_axis_1e-16_ohm_m2": 8.0, "resistivity_times_mean_free_path_along_worst_axis_1e-16_ohm_m2": 21.0}, "ground_state": {"method": "r²SCAN", "program": "dft", "energy_above_hull_meV_per_atom": 102, "magnetic_order": "antiferromagnetic"}, "notes_on_the_results": {"notes": ["The plasma frequency is 4.29 eV in the ab plane and 2.53 along c, with a root mean square of 3.79. On their own k-mesh, these sums have 0.98 states per eV and atom at the Fermi level.", "The resistivity times λ is 8.00 × 10⁻¹⁶ Ω m² in the ab plane and 21.0 along c, with a harmonic mean of 10.1.", "The remaining notes are on the crystal's structure and ground state.", "In its magnetic order, a distortion strains the crystal by up to 2.2% and shifts atoms by up to 0.02 Å, which is averaged out in the structure that is given."]}, "run_times": {"this_property": ["r²SCAN single point with band energies, 6 runs (8 atoms, 880 k-points, spin-polarised): from 16 s (bands at 140 k-points) to 24 s (bands at 320 k-points) on 16 vCPUs (AMD EPYC), summing to 2.0 min.", "BoltzTraP2, band interpolation and Boltzmann transport, 3 runs (8 atoms): from 5 s (20 bands, 140 irreducible k-points) to 10 s (18 bands, 850 irreducible k-points) on 4 vCPUs (AMD EPYC), summing to 23 s.", "Together these used 33 vCPU-minutes."]}}